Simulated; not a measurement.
{"formula": "LaBiO4", "space_group": "P2_1/c", "property": "orbital make-up of the electronic states", "method": {"name": "r²SCAN, with Löwdin's projections of the states", "program": "our DFT code", "known_error": "In our tests on 61 crystals, our DFT code and VASP agreed within 0.05 eV on a centre and 1 point on a share nine times in ten, but another choice of orbitals often changes a share by 10 to 60% of itself, and typically moves a centre by 0.1 eV, or by 0.3 for an early metal's d and 0.7 for a metal's p."}, "notes": ["Our DFT code projects the states on free atoms' orbitals, made orthogonal by Löwdin's method, and our own script averages over energy, so counts and shares are approximate.", "A shell's centre is the mean energy of the middle 80% of its filled states, over all its element's atoms, and its marks are the means around their 10% and 90% points. Its count includes its share of the bonds, so a formally empty shell has one too.", "What a shell has below the lowest energy that is counted, as in the 2s bands of N, O and F, is left out, so its count can be short.", "Energies are from the valence-band top, and states are counted down to −12 eV, or −17 for Bi 6s. A shell may have gaps between its marks, so its centre is a mean and needn't be a level. Weight in a distant band can pull a mark far out, and the centre too.", "The shares of the highest filled and the lowest empty state are means over any states that are degenerate with them. Those within 0.3 eV can differ, since a flatter band nearby can outweigh that state.", "The rest of the states lies in shells that aren't named, such as most elements' outer s, or in no orbital, as between the atoms. Most metals' empty p shells aren't projected on, so their neighbours' counts and shares take in part of that weight.", "The d shell of La is wide enough to take in part of the neighbours' states, so its weight in the filled states can be too high.", "The f shell of La is empty in the free atom, so its count is mixed in from other states, and its weight in the filled states depends much on the projection.", "These states are calculated without spin–orbit coupling, which would split Bi 6p.", "The remaining notes are on the crystal's structure and ground state.", "The gap in r²SCAN is typically 20 to 30% too narrow, by our tests."], "values": {"filled_shells": {"La 5d": {"electrons_per_atom": 1.1, "centre_eV": -1.94, "lower_mark_eV": -3.8, "upper_mark_eV": -0.7}, "La 4f": {"electrons_per_atom": 0.2, "centre_eV": -1.04, "lower_mark_eV": -3.0, "upper_mark_eV": -0.3}, "Bi 6s": {"electrons_per_atom": 1.0, "centre_eV": -8.44, "lower_mark_eV": -10.3, "upper_mark_eV": -6.3}, "Bi 6p": {"electrons_per_atom": 1.1, "centre_eV": -3.64, "lower_mark_eV": -4.9, "upper_mark_eV": -2.2}, "O 2p": {"electrons_per_atom": 4.9, "centre_eV": -1.55, "lower_mark_eV": -4.1, "upper_mark_eV": -0.4}}, "shares_within_0.3_eV_of_the_valence_band_top_percent": {"O 2p": 94, "La 4f": 2, "La 5d": 1, "the rest": 3}, "shares_within_0.3_eV_of_the_conduction_band_bottom_percent": {"O 2p": 59, "Bi 6s": 22, "Bi 6p": 2, "La 4f": 2, "La 5d": 1, "the rest": 14}, "shares_of_the_highest_filled_state_percent": {"O 2p": 94, "La 5d": 1, "La 4f": 1, "the rest": 3}, "shares_of_the_lowest_empty_state_percent": {"O 2p": 57, "Bi 6s": 20, "Bi 6p": 2, "La 4f": 1, "the rest": 19}}, "structure": {"cell": {"a": 7.945, "b": 5.706, "c": 8.001, "beta": 99.07}, "sites": [["La", "4e", 0.1429, 0.2323, 0.3959], ["Bi", "4e", 0.3375, 0.7304, 0.191], ["O", "4e", 0.1169, 0.5146, 0.1681], ["O", "4e", 0.1631, 0.5036, 0.626], ["O", "4e", 0.3283, 0.6259, 0.9365], ["O", "4e", 0.4305, 0.0958, 0.8063]], "relaxed_in": "r²SCAN", "starting_structure": "a calculated one from the Alexandria database"}, "ground_state": {"method": "r²SCAN", "program": "our DFT code", "energy_above_hull_meV_per_atom": 0, "magnetic_order": "none"}, "run_times": {"this_property": ["Our DFT code, r²SCAN single point with density of states (24 atoms, 80 k-points, 490-point k-mesh for the density of states): 49 s on 16 vCPUs (AMD EPYC)."]}}